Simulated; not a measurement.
{"material": "amorphous La₀.₈Zr₀.₂O₁.₆ on monolayer MoTe₂", "family": "amorphous insulators on monolayer channels", "design": {"channel": "MoTe2", "host": "La", "guest": "Zr", "share": 0.2, "nitrogen": 0}, "what": "one periodic stack of amorphous La₀.₈Zr₀.₂O₁.₆ and monolayer MoTe₂, with two interfaces", "formula": "La40Mo12Zr10H8O84Te24", "method": "A stack is periodic, with one perfect trigonal prismatic sheet of 12 formula units between the two faces of a film of the insulator. The film was melted and quenched alone by the learned potential PET-MAD, with every mass set to 25 u, and four hydrogens on each face, which extra anions balance (two H₂O in an oxide). Restraints kept it within 21 Å, the anions apart, and each hydrogen on an anion near its face. That potential, with D3's dispersion, laid the sheet on the film and set the stack's height. Then r²SCAN+rVV10 relaxed its atoms for up to about eight steps at Γ, and r²SCAN at one other k-point lined up the sheet and the film's middle by the potentials at their atoms. The insulator's edges are medians over 6 cells of the glass alone, which PET-MAD quenched and r²SCAN relaxed. They are from PBE0 with 1/ε∞ of exact exchange, in one snapshot of PET-MAD's zero-point and 300 K vibrations. The sheet is cut from the 2H crystal, as r²SCAN+rVV10 relaxes that. Its edges are the free sheet's in HSE06, each moved as spin–orbit coupling moves r²SCAN's. The code is our DFT code, but for the crystal, the spin–orbit shifts and the glass's ε∞, which are VASP's.", "check_against_measurements": {"summary": "This method failed its check, against 20 barriers for holes by photoemission on MoS₂ and WS₂ of one or more layers. A change of insulator was 1.31 eV off (root mean square), where 0.5 was allowed and predicting no change gives 1.28. The values were 1.0 eV off, and the worst, one each of TiO₂ and ZnO, 2.5 eV. Three changes of channel on silica were 0.95 eV off, against 0.57. Six conduction edges by internal photoemission were from 0.4 eV too low to 1.4 eV too high. These figures are from before hydrogen was tethered to the anions in the melt. The channel's gap, which the barrier for electrons subtracts, is unchecked, as are the density, the permittivity and the bonds.", "properties": {}}, "caveats": ["The barriers rest on the dipoles of the film's faces, which the potential and the assumed amount of hydrogen set, and the standard errors leave that out. The potential feels no long-range field, and nothing keeps a film unpolarised. So a stack's barriers are for the film's middle, between faces whose own can differ by 2 eV. An insulator that is grown on a sheet may meet it quite differently, and its screening of the sheet's gap isn't included.", "A stack has a gap if r²SCAN gives it over 0.3 eV at its one k-point. The others are averaged in, and the mean is unsound if they are the majority.", "By our own rule, a cell is partly crystallised if its cations' strongest Bragg peak is over half a perfect crystal's. Glassy ones have 0.15 to 0.4 of it, and some lie between.", "The hybrid's gaps of these glasses can miss those of real films by about 2 eV either way. Silica's is 9.9 eV against a measured 8.9 (Afanas'ev and Stesmans, 2000).", "The quick quench leaves defects in some films, such as molecules of water, or silicon with under four anions."], "this_stack": {"electron_barrier_ev": 3.22, "hole_barrier_ev": 0.882, "r2scan_gap_at_one_k_point_ev": 1.274}, "mean_of_all_stacks": {"electron_barrier_ev": 3.114, "hole_barrier_ev": 0.988, "percent_with_a_gap": 100.0}, "partly_crystallised": false, "strongest_bragg_peak_of_the_cations": 0.314, "closest_pair_across_without_hydrogen": {"atoms": "Te–O", "angstrom": 3.09}, "hydrogens_on_no_anion": 0, "oxygens_with_two_or_more_hydrogens": 0, "quench_ps": 15.0, "structure_from_learned_potential": {"lattice_angstrom": [[12.271, 0.0, 0.0], [-6.135, 10.627, 0.0], [0.0, 0.0, 26.689]], "sites_fractional": [["Mo", 0.1644, 0.6811, 0.0708], ["Te", 0.8304, 0.3486, 0.0036], ["Te", 0.8293, 0.3466, 0.1388], ["Mo", 0.3275, 0.0116, 0.0699], ["Te", 0.9954, 0.6784, 0.0041], ["Te", 0.9988, 0.6818, 0.1385], ["Mo", 0.1621, 0.1794, 0.0713], ["Te", 0.8289, 0.8465, 0.0039], ["Te", 0.8314, 0.8498, 0.1385], ["Mo", 0.3292, 0.5154, 0.0714], ["Te", 0.9961, 0.1817, 0.0041], ["Te", 0.9963, 0.1803, 0.1382], ["Mo", 0.4944, 0.847, 0.0697], ["Te", 0.1632, 0.5135, 0.0036], ["Te", 0.163, 0.5151, 0.1385], ["Mo", 0.4971, 0.3492, 0.0717], ["Te", 0.1616, 0.0135, 0.0035], ["Te", 0.1632, 0.0129, 0.138], ["Mo", 0.6624, 0.6839, 0.072], ["Te", 0.3309, 0.3479, 0.0054], ["Te", 0.3272, 0.3473, 0.1382], ["Mo", 0.8304, 0.0141, 0.0706], ["Te", 0.4959, 0.6797, 0.0035], ["Te", 0.4939, 0.6828, 0.1381], ["Mo", 0.6642, 0.1818, 0.0702], ["Te", 0.3284, 0.8463, 0.0019], ["Te", 0.3293, 0.8474, 0.1377], ["Mo", 0.8311, 0.5139, 0.0723], ["Te", 0.4967, 0.1819, 0.0033], ["Te", 0.4939, 0.1782, 0.1356], ["Mo", 0.9963, 0.8469, 0.0712], ["Te", 0.6654, 0.5179, 0.0067], ["Te", 0.6644, 0.5172, 0.1391], ["Mo", 0.9964, 0.3484, 0.0715], ["Te", 0.6632, 0.0138, 0.003], ["Te", 0.6625, 0.0136, 0.1364], ["O", 0.1877, 0.9918, 0.471], ["O", 0.2422, 0.15, 0.8769], ["Zr", 0.0096, 0.8702, 0.3105], ["O", 0.9165, 0.9607, 0.7543], ["Zr", 0.7474, 0.7798, 0.7688], ["O", 0.1827, 0.3431, 0.8027], ["La", 0.1848, 0.3307, 0.8904], ["La", 0.5336, 0.4221, 0.556], ["O", 0.1939, 0.5452, 0.6774], ["O", 0.1143, 0.4659, 0.8802], ["La", 0.047, 0.03, 0.4224], ["O", 0.1736, 0.1559, 0.56], ["O", 0.8523, 0.7833, 0.8278], ["O", 0.9341, 0.7913, 0.6167], ["La", 0.6282, 0.172, 0.6302], ["O", 0.5133, 0.3199, 0.4713], ["O", 0.9156, 0.9559, 0.3372], ["O", 0.1302, 0.476, 0.3529], ["O", 0.0876, 0.8345, 0.8844], ["O", 0.4429, 0.1598, 0.3128], ["O", 0.9616, 0.2003, 0.52], ["O", 0.4858, 0.9491, 0.6198], ["O", 0.3968, 0.3564, 0.7639], ["O", 0.6494, 0.869, 0.7604], ["O", 0.1636, 0.0201, 0.2807], ["Zr", 0.1554, 0.2962, 0.5269], ["La", 0.2681, 0.8343, 0.6194], ["O", 0.7911, 0.705, 0.7092], ["La", 0.5634, 0.4695, 0.7114], ["La", 0.5115, 0.9095, 0.4104], ["O", 0.0605, 0.7136, 0.5154], ["O", 0.9843, 0.1379, 0.8583], ["O", 0.1005, 0.0884, 0.6564], ["O", 0.3505, 0.4467, 0.5393], ["O", 0.0785, 0.7454, 0.2862], ["O", 0.2821, 0.0209, 0.6715], ["O", 0.3253, 0.4924, 0.4138], ["La", 0.8312, 0.1061, 0.3524], ["O", 0.4418, 0.9402, 0.4959], ["O", 0.8413, 0.2138, 0.6538], ["Zr", 0.7378, 0.7916, 0.3627], ["La", 0.8129, 0.0807, 0.7294], ["Zr", 0.6555, 0.2458, 0.7571], ["O", 0.3313, 0.8072, 0.7036], ["La", 0.1797, 0.8072, 0.4344], ["O", 0.5598, 0.7707, 0.4746], ["La", 0.3347, 0.9833, 0.7505], ["O", 0.6182, 0.7153, 0.252], ["La", 0.5301, 0.8302, 0.6866], ["O", 0.7802, 0.899, 0.548], ["Zr", 0.1316, 0.3552, 0.4073], ["O", 0.6855, 0.6274, 0.5226], ["La", 0.9258, 0.4704, 0.3561], ["O", 0.9559, 0.5469, 0.8323], ["O", 0.1268, 0.2199, 0.3607], ["O", 0.2728, 0.6652, 0.5674], ["O", 0.7738, 0.3995, 0.4165], ["O", 0.385, 0.9947, 0.3945], ["O", 0.942, 0.4707, 0.6208], ["O", 0.9263, 0.8346, 0.4751], ["La", 0.384, 0.5401, 0.7937], ["O", 0.8035, 0.9303, 0.4239], ["La", 0.5809, 0.9026, 0.2638], ["O", 0.6543, 0.5253, 0.6268], ["O", 0.4893, 0.1518, 0.7942], ["La", 0.6087, 0.2149, 0.2543], ["La", 0.3395, 0.6105, 0.3408], ["O", 0.4713, 0.003, 0.2448], ["O", 0.9982, 0.6296, 0.4077], ["O", 0.6755, 0.1213, 0.4091], ["La", 0.051, 0.5269, 0.5473], ["O", 0.3495, 0.322, 0.6529], ["La", 0.8105, 0.2458, 0.4782], ["O", 0.6588, 0.405, 0.786], ["La", 0.3174, 0.945, 0.3067], ["La", 0.5746, 0.2488, 0.3855], ["Zr", 0.7434, 0.7989, 0.4824], ["O", 0.1773, 0.0456, 0.7651], ["O", 0.0978, 0.8954, 0.3729], ["O", 0.5206, 0.7228, 0.6068], ["Zr", 0.2781, 0.1457, 0.6201], ["Zr", 0.0146, 0.3851, 0.666], ["O", 0.9406, 0.2892, 0.4054], ["La", 0.6126, 0.5272, 0.2932], ["La", 0.566, 0.9007, 0.5505], ["O", 0.358, 0.4573, 0.2814], ["La", 0.5101, 0.4946, 0.4259], ["O", 0.0803, 0.7324, 0.6798], ["O", 0.2531, 0.9838, 0.5728], ["O", 0.6016, 0.0835, 0.7124], ["O", 0.1755, 0.7927, 0.7842], ["O", 0.4618, 0.2161, 0.584], ["O", 0.6601, 0.9014, 0.3436], ["La", 0.3861, 0.0942, 0.5026], ["O", 0.3896, 0.4435, 0.8667], ["O", 0.8179, 0.7129, 0.3173], ["La", 0.864, 0.5641, 0.6672], ["O", 0.4817, 0.3771, 0.3579], ["O", 0.0234, 0.2726, 0.7217], ["O", 0.637, 0.4079, 0.8915], ["La", 0.2987, 0.2377, 0.3061], ["O", 0.1641, 0.2378, 0.4582], ["O", 0.797, 0.2298, 0.7841], ["La", 0.4552, 0.3017, 0.8391], ["O", 0.6137, 0.6052, 0.7907], ["La", 0.8462, 0.5861, 0.4681], ["La", 0.1443, 0.6723, 0.8604], ["O", 0.9815, 0.4897, 0.7234], ["O", 0.1363, 0.4406, 0.4848], ["O", 0.7485, 0.9387, 0.6556], ["O", 0.7088, 0.3782, 0.3124], ["La", 0.0094, 0.3838, 0.8014], ["O", 0.6731, 0.3394, 0.6905], ["O", 0.4625, 0.5983, 0.7036], ["O", 0.4112, 0.8179, 0.319], ["La", 0.0474, 0.896, 0.5444], ["La", 0.7235, 0.7424, 0.6147], ["O", 0.2149, 0.5942, 0.79], ["O", 0.7267, 0.119, 0.2842], ["O", 0.7189, 0.6715, 0.422], ["O", 0.1036, 0.3598, 0.6016], ["O", 0.5565, 0.6376, 0.3518], ["La", 0.0404, 0.976, 0.8324], ["La", 0.3416, 0.6228, 0.4896], ["O", 0.8492, 0.4292, 0.5165], ["O", 0.3122, 0.7192, 0.4211], ["La", 0.3352, 0.5266, 0.6265], ["La", 0.8904, 0.1025, 0.5953], ["La", 0.7843, 0.5677, 0.8384], ["O", 0.4879, 0.336, 0.2422], ["La", 0.1937, 0.2334, 0.7302], ["La", 0.0285, 0.8997, 0.6946], ["O", 0.7118, 0.1144, 0.5585], ["Zr", 0.1615, 0.6606, 0.73], ["H", 0.3453, 0.4663, 0.2463], ["H", 0.0676, 0.7166, 0.252], ["H", 0.466, 0.3551, 0.21], ["H", 0.6634, 0.7302, 0.2209], ["H", 0.9095, 0.1062, 0.8784], ["H", 0.6235, 0.421, 0.9261], ["H", 0.2458, 0.1074, 0.9067], ["H", 0.0696, 0.8379, 0.9191]]}, "structure_after_r2scan": {"lattice_angstrom": [[12.271, 0.0, 0.0], [-6.135, 10.627, 0.0], [0.0, 0.0, 26.689]], "sites_fractional": [["Mo", 0.1369, 0.7233, 0.0722], ["Te", 0.8042, 0.3916, 0.0032], ["Te", 0.8023, 0.3882, 0.1387], ["Mo", 0.2993, 0.052, 0.071], ["Te", 0.9674, 0.7218, 0.0062], ["Te", 0.9689, 0.7229, 0.1395], ["Mo", 0.1355, 0.2217, 0.0719], ["Te", 0.8017, 0.8878, 0.0043], ["Te", 0.8033, 0.8922, 0.1403], ["Mo", 0.3014, 0.5583, 0.0728], ["Te", 0.9712, 0.225, 0.0037], ["Te", 0.9699, 0.2235, 0.1389], ["Mo", 0.4675, 0.8905, 0.072], ["Te", 0.137, 0.5583, 0.0039], ["Te", 0.1346, 0.5566, 0.1401], ["Mo", 0.4725, 0.39, 0.0725], ["Te", 0.1331, 0.0544, 0.0042], ["Te", 0.1362, 0.0559, 0.1398], ["Mo", 0.6359, 0.7248, 0.0735], ["Te", 0.3061, 0.3925, 0.0072], ["Te", 0.3027, 0.3892, 0.139], ["Mo", 0.8052, 0.0567, 0.0708], ["Te", 0.4691, 0.7236, 0.0054], ["Te", 0.4676, 0.7249, 0.1401], ["Mo", 0.6383, 0.2227, 0.0699], ["Te", 0.3019, 0.8877, 0.0036], ["Te", 0.3012, 0.8893, 0.1405], ["Mo", 0.8007, 0.5546, 0.0723], ["Te", 0.4684, 0.2219, 0.0037], ["Te", 0.4689, 0.2167, 0.1364], ["Mo", 0.9679, 0.8904, 0.0726], ["Te", 0.6363, 0.5595, 0.0057], ["Te", 0.637, 0.5576, 0.1404], ["Mo", 0.9705, 0.3911, 0.0714], ["Te", 0.6362, 0.0545, 0.0034], ["Te", 0.6389, 0.0568, 0.1375], ["O", 0.1924, 0.9812, 0.47], ["O", 0.2578, 0.1315, 0.8785], ["Zr", 0.0176, 0.8752, 0.3075], ["O", 0.9267, 0.9433, 0.7563], ["Zr", 0.7582, 0.764, 0.7701], ["O", 0.1843, 0.3212, 0.8042], ["La", 0.1877, 0.3045, 0.8885], ["La", 0.5395, 0.4079, 0.5557], ["O", 0.2, 0.5279, 0.678], ["O", 0.1254, 0.4492, 0.8828], ["La", 0.0535, 0.0235, 0.4226], ["O", 0.1783, 0.144, 0.5594], ["O", 0.8624, 0.763, 0.8298], ["O", 0.943, 0.7763, 0.6165], ["La", 0.6401, 0.159, 0.63], ["O", 0.5197, 0.3087, 0.4693], ["O", 0.9258, 0.9573, 0.3395], ["O", 0.1343, 0.4679, 0.3524], ["O", 0.1195, 0.8313, 0.8894], ["O", 0.4477, 0.1577, 0.3111], ["O", 0.9705, 0.185, 0.5184], ["O", 0.4964, 0.9364, 0.62], ["O", 0.403, 0.341, 0.7646], ["O", 0.6601, 0.8523, 0.7611], ["O", 0.1658, 0.0253, 0.2768], ["Zr", 0.1644, 0.2867, 0.526], ["La", 0.2784, 0.8233, 0.618], ["O", 0.7982, 0.6883, 0.71], ["La", 0.5697, 0.4526, 0.7111], ["La", 0.5189, 0.9039, 0.411], ["O", 0.0658, 0.6989, 0.513], ["O", 0.9959, 0.0926, 0.8724], ["O", 0.1068, 0.0731, 0.6553], ["O", 0.3573, 0.437, 0.538], ["O", 0.0896, 0.7541, 0.2823], ["O", 0.2921, 0.0104, 0.67], ["O", 0.3311, 0.4887, 0.414], ["La", 0.8368, 0.1024, 0.3514], ["O", 0.4496, 0.9241, 0.4968], ["O", 0.8506, 0.1958, 0.6539], ["Zr", 0.7446, 0.7904, 0.362], ["La", 0.8228, 0.0636, 0.7287], ["Zr", 0.6634, 0.2257, 0.7579], ["O", 0.3399, 0.792, 0.7033], ["La", 0.1778, 0.7954, 0.4327], ["O", 0.5659, 0.7547, 0.4738], ["La", 0.345, 0.9692, 0.7486], ["O", 0.6178, 0.7158, 0.2412], ["La", 0.5388, 0.8148, 0.6871], ["O", 0.7938, 0.8828, 0.5471], ["Zr", 0.139, 0.3493, 0.4074], ["O", 0.6894, 0.6094, 0.5181], ["La", 0.9272, 0.4577, 0.355], ["O", 0.9631, 0.5314, 0.8361], ["O", 0.136, 0.217, 0.3597], ["O", 0.2776, 0.6515, 0.5693], ["O", 0.7785, 0.3882, 0.4154], ["O", 0.4002, 0.0006, 0.3969], ["O", 0.9425, 0.4492, 0.6217], ["O", 0.9336, 0.8217, 0.4723], ["La", 0.3919, 0.5231, 0.794], ["O", 0.8061, 0.9207, 0.4242], ["La", 0.5827, 0.9007, 0.2635], ["O", 0.6611, 0.5096, 0.6265], ["O", 0.4981, 0.1306, 0.7957], ["La", 0.6091, 0.2135, 0.2537], ["La", 0.3448, 0.608, 0.3421], ["O", 0.4696, 0.9982, 0.2412], ["O", 0.9977, 0.6244, 0.403], ["O", 0.6835, 0.1139, 0.409], ["La", 0.055, 0.514, 0.5485], ["O", 0.358, 0.3084, 0.6516], ["La", 0.8191, 0.2328, 0.4789], ["O", 0.6646, 0.3827, 0.7897], ["La", 0.3209, 0.9436, 0.3086], ["La", 0.5772, 0.2408, 0.3866], ["Zr", 0.7507, 0.7851, 0.4809], ["O", 0.19, 0.0336, 0.7642], ["O", 0.1133, 0.8981, 0.3684], ["O", 0.5293, 0.7084, 0.6074], ["Zr", 0.2854, 0.1321, 0.6182], ["Zr", 0.0204, 0.3683, 0.6659], ["O", 0.948, 0.2774, 0.4055], ["La", 0.616, 0.5249, 0.2942], ["La", 0.5777, 0.8877, 0.5512], ["O", 0.3636, 0.4582, 0.2807], ["La", 0.5162, 0.4899, 0.4276], ["O", 0.0899, 0.7173, 0.6792], ["O", 0.2578, 0.9706, 0.5716], ["O", 0.6096, 0.0663, 0.7131], ["O", 0.1825, 0.7775, 0.7838], ["O", 0.4692, 0.2021, 0.5819], ["O", 0.6676, 0.8985, 0.3415], ["La", 0.3929, 0.0791, 0.5005], ["O", 0.3961, 0.4234, 0.8684], ["O", 0.8186, 0.7235, 0.3078], ["La", 0.8709, 0.5481, 0.6686], ["O", 0.4883, 0.375, 0.3581], ["O", 0.0308, 0.258, 0.7224], ["O", 0.6272, 0.4169, 0.9008], ["La", 0.302, 0.2379, 0.307], ["O", 0.1748, 0.2315, 0.4569], ["O", 0.8057, 0.2112, 0.7854], ["La", 0.4628, 0.283, 0.8382], ["O", 0.6227, 0.5891, 0.7928], ["La", 0.85, 0.5718, 0.4671], ["La", 0.1559, 0.658, 0.8593], ["O", 0.9893, 0.4752, 0.7243], ["O", 0.1402, 0.4299, 0.4851], ["O", 0.7587, 0.9224, 0.6554], ["O", 0.7162, 0.3806, 0.3089], ["La", 0.0162, 0.3716, 0.8005], ["O", 0.6814, 0.3229, 0.6923], ["O", 0.4691, 0.5811, 0.7049], ["O", 0.4156, 0.8179, 0.3187], ["La", 0.0515, 0.8829, 0.5433], ["La", 0.7329, 0.7277, 0.615], ["O", 0.2236, 0.5789, 0.7899], ["O", 0.7266, 0.1163, 0.2823], ["O", 0.7274, 0.663, 0.4179], ["O", 0.108, 0.3435, 0.6016], ["O", 0.5618, 0.6376, 0.3512], ["La", 0.0563, 0.9527, 0.8321], ["La", 0.3453, 0.618, 0.4898], ["O", 0.8557, 0.4163, 0.5159], ["O", 0.3156, 0.7138, 0.4197], ["La", 0.3424, 0.513, 0.6263], ["La", 0.9052, 0.0892, 0.5945], ["La", 0.7859, 0.5481, 0.8411], ["O", 0.4924, 0.3404, 0.2398], ["La", 0.2008, 0.2172, 0.7288], ["La", 0.037, 0.8847, 0.6937], ["O", 0.7223, 0.1013, 0.558], ["Zr", 0.1705, 0.646, 0.7288], ["H", 0.3492, 0.4685, 0.2459], ["H", 0.0776, 0.7184, 0.2493], ["H", 0.4608, 0.3671, 0.2122], ["H", 0.7083, 0.7521, 0.2411], ["H", 0.909, 0.0703, 0.8755], ["H", 0.5753, 0.4513, 0.9118], ["H", 0.2592, 0.0732, 0.9024], ["H", 0.0784, 0.8222, 0.9213]]}, "definitions": "The barrier for holes is the channel's valence edge less the insulator's, and that for electrons is the insulator's conduction edge less the channel's. By our own rule, the glass's valence edge passes over one filled level for every 20 anions, which in oxides usually puts it 0.2 to 0.7 eV under the highest, and with nitrogen can put it further. Its conduction edge passes over up to as many empty levels that are spread over fewer than ten atoms.", "run_times": ["r²SCAN and HSE06 on the channel in our DFT code, 2 runs (3 to 12 atoms): 17 to 235 s each on 16 vCPUs (AMD EPYC, Intel Xeon).", "melt, quench and vibrations of the glass with PET-MAD, 6 runs (91 atoms): 1,679 to 1,784 s each on 4 vCPUs (AMD EPYC).", "r²SCAN relaxation of the glass in our DFT code, 6 runs (91 atoms): 136 to 759 s each on 16 vCPUs (AMD EPYC, Intel Xeon).", "levels of the glass in our DFT code, once with HSE06 and twice with dielectric-dependent PBE0, 6 runs (91 atoms): 269 to 463 s each on 16 vCPUs (AMD EPYC, Intel Xeon).", "melt and quench of the film with PET-MAD, 16 runs (142 atoms): 1,518 to 3,290 s each on 4 vCPUs (AMD EPYC).", "relaxation of the sheet on the film with PET-MAD and D3, 16 runs (178 atoms): 499 to 739 s each on 4 vCPUs (AMD EPYC).", "r²SCAN+rVV10 relaxation of the stack in our DFT code, 16 runs (178 atoms): 115 to 653 s each on 16 vCPUs (AMD EPYC, Intel Xeon)."]}